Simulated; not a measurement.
{"formula": "Cs2Zn3NpF12", "space_group": "R-3m", "property": "magnetic ground state among collinear orders", "method": {"name": "r²SCAN+U (U = 1 eV on Np)", "program": "dft", "known_error": "Our tests don't give its error for the magnetic order of a compound of Np or Pu, and it can choose the wrong order, or give one to a crystal that really has none."}, "notes": ["The moments are spins alone, and a site's is that within a sphere whose radius is about 0.4 of its atom's shortest bond.", "The values with spin–orbit coupling rest on a further run, with no atom moved and the spins started along c. All the others leave it out. A small change in an actinide's spin doesn't show that the coupling matters little.", "The moments on neptunium are the spins alone, without the orbital moment, which opposes the spin and is usually as large or larger. The real moments on neptunium, and their order, may be quite different, or they may vanish."], "caution": "Some of these results are doubtful; see the notes after them.", "structure": {"cell": {"a": 7.476, "c": 19.397}, "sites": [["Cs", "6c", 0, 0, 0.4009], ["Zn", "9d", 0.5, 0, 0.5], ["Np", "3a", 0, 0, 0], ["F", "18h", 0.1297, 0.8703, 0.1727], ["F", "18h", 0.1452, 0.8548, 0.9434]], "relaxed_in": "r²SCAN+U (U = 1 eV on Np)", "starting_structure": "a calculated one from the Alexandria database"}, "values": {"magnetic_order": "ferromagnetic", "kind_of_order_is_decided_in_this_method": false, "net_moment_μB_per_formula_unit": 3.0, "magnetisation_T": 0.11, "site_moments_μB": {"Np": 2.58}, "with_spin_orbit": {"sizes_of_spin_moments_μB": {"Np": 2.46}, "net_spin_moment_μB_per_formula_unit": 2.87}, "without_it_on_the_same_k_points": {"sizes_of_spin_moments_μB": {"Np": 2.58}, "net_spin_moment_μB_per_formula_unit": 3.0}, "list_of_orders": [{"order": "parallel spins", "energy_meV_per_magnetic_atom": 0}, {"order": "spins opposed in 2/3 of the Np–Np pairs at 7.48 Å and 1/3 at 7.77 Å", "energy_meV_per_magnetic_atom": 0.1}, {"order": "spins opposed in none of the Np–Np pairs at 7.48 Å and all at 7.77 Å", "energy_meV_per_magnetic_atom": 0.1}, {"order": "spins opposed in 2/3 of the Np–Np pairs at 7.48 Å and 2/3 at 7.77 Å", "energy_meV_per_magnetic_atom": 0.1}]}, "ground_state": {"method": "r²SCAN+U", "program": "dft", "energy_above_hull_meV_per_atom": 29}, "notes_on_the_results": {"notes": ["By their coarse meshes of k-points, the list's energies can be several meV off.", "The magnetic order is undecided, since the lowest states are too close to rank with confidence. One of them has opposed spins and no net moment, and the values are for another. The spins lie 7.5 Å or more apart and hardly couple, so they would be paramagnetic at all but the lowest temperatures.", "This is the lowest state found from five collinear starts. The list's distances and energies, per Np, are from rougher runs with fewer k-points, on the structure relaxed from parallel spins. With the full k-points, and relaxed only where that promised a gain, the best other state lies within 0.1 meV per Np of it. The list leaves out the state without moments, which lies at +2841.", "The electrons with a U may settle in several states, and this is the lowest that a search found in this cell. A run that starts from free atoms' orbitals, with high parallel spins, ends instead in another insulating state. That lies 12 meV per atom above the lowest state that a search of the orbitals finds, with both on a starting guess that a learned potential had relaxed and DFT hadn't."]}}